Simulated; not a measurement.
{"series": "The ions of W(O)X4, in the gas", "what_changes": "the ligand X", "about": "These values are gathered from the members' own records, and the series may have further members that aren't given here. A pair of members is compared in the methods that have both. The methods disagree on it if two put it in opposite orders, each by more than any stated margin, and it's otherwise too close to tell if one is within that margin. Signs are counted likewise. A percentage is null where the mean size is within the margin. Agreement between methods doesn't show that they're right.", "quantities": [{"quantity": "the vertical ionisation energy, in eV", "methods_and_checks": ["Single points in PySCF, in a triple-zeta basis with diffuse functions (quadruple zeta for CCSD(T)), on ωB97X-D3(BJ) structures, with a shared spin–orbit shift and, unless the value is vertical, zero-point energy. A member may never have been made. The check that follows covers only the members that are marked as within it. On 24 measured vertical ionisation energies of transition metals' compounds (d⁰ and d¹⁰ halides and oxides, metallocenes and two carbonyls), ωB97M-V is off by a mean of 0.22 eV (2.3%), which passes the limit of 5% that was set beforehand, as do its trends."], "members": [{"member": "W(O)Et4 (X = Et)", "ωB97M-V": 8.58, "PBE0-D3(BJ)": 8.27, "r²SCAN-D4": 8.07, "B2GP-PLYP-D3(BJ)": 8.38}, {"member": "WOF4 (X = F)", "ωB97M-V": 14.09, "PBE0-D3(BJ)": 13.87, "r²SCAN-D4": 13.57, "B2GP-PLYP-D3(BJ)": 14.4, "CCSD(T)": 14.36}, {"member": "WOCl4 (X = Cl)", "ωB97M-V": 11.24, "PBE0-D3(BJ)": 10.79, "r²SCAN-D4": 10.51, "B2GP-PLYP-D3(BJ)": 10.86, "CCSD(T)": 11.04}, {"member": "WOBr4 (X = Br)", "ωB97M-V": 10.14, "PBE0-D3(BJ)": 9.7, "r²SCAN-D4": 9.49, "B2GP-PLYP-D3(BJ)": 9.89, "CCSD(T)": 9.88}], "agreement": {"margin": 0.05, "all methods": {"on_each_member's_sign": {"agree": 4, "disagree": 0}, "on_each_pair's_order": {"agree": 6, "disagree": 0}}, "PBE0-D3(BJ) against ωB97M-V": {"on_each_member's_sign": {"agree": 4, "disagree": 0}, "on_each_pair's_order": {"agree": 6, "disagree": 0}, "mean_difference": -0.355, "mean_absolute_difference_as_percent_of_the_mean_size": 3.2, "mean_absolute_difference_in_changes_between_members_as_percent_of_their_mean_size": 4.7}, "r²SCAN-D4 against ωB97M-V": {"on_each_member's_sign": {"agree": 4, "disagree": 0}, "on_each_pair's_order": {"agree": 6, "disagree": 0}, "mean_difference": -0.603, "mean_absolute_difference_as_percent_of_the_mean_size": 5.5, "mean_absolute_difference_in_changes_between_members_as_percent_of_their_mean_size": 4.5}, "B2GP-PLYP-D3(BJ) against ωB97M-V": {"on_each_member's_sign": {"agree": 4, "disagree": 0}, "on_each_pair's_order": {"agree": 6, "disagree": 0}, "mean_difference": -0.13, "mean_absolute_difference_as_percent_of_the_mean_size": 2.6, "mean_absolute_difference_in_changes_between_members_as_percent_of_their_mean_size": 12.0}, "CCSD(T) against ωB97M-V": {"on_each_member's_sign": {"agree": 3, "disagree": 0}, "on_each_pair's_order": {"agree": 3, "disagree": 0}, "mean_difference": -0.0633, "mean_absolute_difference_as_percent_of_the_mean_size": 2.1, "mean_absolute_difference_in_changes_between_members_as_percent_of_their_mean_size": 13.4}}}, {"quantity": "the adiabatic ionisation energy, in eV", "methods_and_checks": ["Single points in PySCF, in a triple-zeta basis with diffuse functions (quadruple zeta for CCSD(T)), on ωB97X-D3(BJ) structures, with a shared spin–orbit shift and, unless the value is vertical, zero-point energy. A member may never have been made. Each ion has the lowest form that any start reached. Other isomers weren't searched for, and may lie lower. The check that follows covers only the members that are marked as within it. On 23 measured adiabatic ionisation energies of transition metals' compounds (small oxides, carbonyls, Cp compounds and three monofluorides), ωB97M-V is off by a mean of 0.22 eV (2.9%), which passes the limit of 5% that was set beforehand, as do its trends."], "members": [{"member": "W(O)Et4 (X = Et)", "note": "W(O)Et4⁺ has 1 new W–H contact at a bonding distance (2.11 Å) and 1 new C–C contact at a bonding distance (1.53 Å). So this value isn't comparable with an intact ion's.", "ωB97M-V": 6.88, "PBE0-D3(BJ)": 6.86, "r²SCAN-D4": 7.01, "B2GP-PLYP-D3(BJ)": 7.02}, {"member": "WOF4 (X = F)", "ωB97M-V": 12.84, "PBE0-D3(BJ)": 12.68, "r²SCAN-D4": 12.54, "B2GP-PLYP-D3(BJ)": 13.09, "CCSD(T)": 13.08}, {"member": "WOCl4 (X = Cl)", "ωB97M-V": 10.39, "PBE0-D3(BJ)": 10.24, "r²SCAN-D4": 10.21, "B2GP-PLYP-D3(BJ)": 10.31, "CCSD(T)": 10.4}, {"member": "WOBr4 (X = Br)", "note": "WOBr4⁺ has 1 new Br–Br contact at a bonding distance (2.73 Å). So this value isn't comparable with an intact ion's.", "ωB97M-V": 9.38, "PBE0-D3(BJ)": 9.25, "r²SCAN-D4": 9.26, "B2GP-PLYP-D3(BJ)": 9.29, "CCSD(T)": 9.38}], "agreement": {"margin": 0.05, "all methods": {"on_each_member's_sign": {"agree": 4, "disagree": 0}, "on_each_pair's_order": {"agree": 6, "disagree": 0}}, "PBE0-D3(BJ) against ωB97M-V": {"on_each_member's_sign": {"agree": 4, "disagree": 0}, "on_each_pair's_order": {"agree": 6, "disagree": 0}, "mean_difference": -0.115, "mean_absolute_difference_as_percent_of_the_mean_size": 1.2, "mean_absolute_difference_in_changes_between_members_as_percent_of_their_mean_size": 2.3}, "r²SCAN-D4 against ωB97M-V": {"on_each_member's_sign": {"agree": 4, "disagree": 0}, "on_each_pair's_order": {"agree": 6, "disagree": 0}, "mean_difference": -0.118, "mean_absolute_difference_as_percent_of_the_mean_size": 1.8, "mean_absolute_difference_in_changes_between_members_as_percent_of_their_mean_size": 7.1}, "B2GP-PLYP-D3(BJ) against ωB97M-V": {"on_each_member's_sign": {"agree": 4, "disagree": 0}, "on_each_pair's_order": {"agree": 6, "disagree": 0}, "mean_difference": 0.055, "mean_absolute_difference_as_percent_of_the_mean_size": 1.4, "mean_absolute_difference_in_changes_between_members_as_percent_of_their_mean_size": 6.6}, "CCSD(T) against ωB97M-V": {"on_each_member's_sign": {"agree": 3, "disagree": 0}, "on_each_pair's_order": {"agree": 3, "disagree": 0}, "mean_difference": 0.0833, "mean_absolute_difference_as_percent_of_the_mean_size": 0.8, "mean_absolute_difference_in_changes_between_members_as_percent_of_their_mean_size": 6.9}}}, {"quantity": "the adiabatic electron affinity, in eV", "methods_and_checks": ["Single points in PySCF, in a triple-zeta basis with diffuse functions (quadruple zeta for CCSD(T)), on ωB97X-D3(BJ) structures, with a shared spin–orbit shift and, unless the value is vertical, zero-point energy. A member may never have been made. Each ion has the lowest form that any start reached. Other isomers weren't searched for, and may lie lower. The check that follows covers only the members that are marked as within it. On 36 measured adiabatic electron affinities of transition metals' compounds (mostly oxides and carbonyls, with only two halides), ωB97M-V is off by a mean of 0.20 eV (9.8%), which passes the limit of 12% that was set beforehand, as do its trends."], "members": [{"member": "W(O)Et4 (X = Et)", "ωB97M-V": 1.93, "PBE0-D3(BJ)": 1.69, "r²SCAN-D4": 1.56, "B2GP-PLYP-D3(BJ)": 1.61}, {"member": "WOF4 (X = F)", "ωB97M-V": 2.49, "PBE0-D3(BJ)": 2.3, "r²SCAN-D4": 2.05, "B2GP-PLYP-D3(BJ)": 2.29, "CCSD(T)": 2.42}, {"member": "WOCl4 (X = Cl)", "ωB97M-V": 3.85, "PBE0-D3(BJ)": 3.57, "r²SCAN-D4": 3.36, "B2GP-PLYP-D3(BJ)": 3.51, "CCSD(T)": 3.71}, {"member": "WOBr4 (X = Br)", "ωB97M-V": 4.04, "PBE0-D3(BJ)": 3.71, "r²SCAN-D4": 3.51, "B2GP-PLYP-D3(BJ)": 3.62, "CCSD(T)": 3.87}], "agreement": {"margin": 0.05, "all methods": {"on_each_member's_sign": {"agree": 4, "disagree": 0}, "on_each_pair's_order": {"agree": 6, "disagree": 0}}, "PBE0-D3(BJ) against ωB97M-V": {"on_each_member's_sign": {"agree": 4, "disagree": 0}, "on_each_pair's_order": {"agree": 6, "disagree": 0}, "mean_difference": -0.26, "mean_absolute_difference_as_percent_of_the_mean_size": 8.4, "mean_absolute_difference_in_changes_between_members_as_percent_of_their_mean_size": 6.0}, "r²SCAN-D4 against ωB97M-V": {"on_each_member's_sign": {"agree": 4, "disagree": 0}, "on_each_pair's_order": {"agree": 6, "disagree": 0}, "mean_difference": -0.458, "mean_absolute_difference_as_percent_of_the_mean_size": 14.9, "mean_absolute_difference_in_changes_between_members_as_percent_of_their_mean_size": 6.9}, "B2GP-PLYP-D3(BJ) against ωB97M-V": {"on_each_member's_sign": {"agree": 4, "disagree": 0}, "on_each_pair's_order": {"agree": 6, "disagree": 0}, "mean_difference": -0.32, "mean_absolute_difference_as_percent_of_the_mean_size": 10.4, "mean_absolute_difference_in_changes_between_members_as_percent_of_their_mean_size": 8.8}, "CCSD(T) against ωB97M-V": {"on_each_member's_sign": {"agree": 3, "disagree": 0}, "on_each_pair's_order": {"agree": 3, "disagree": 0}, "mean_difference": -0.127, "mean_absolute_difference_as_percent_of_the_mean_size": 3.7, "mean_absolute_difference_in_changes_between_members_as_percent_of_their_mean_size": 6.5}}}, {"quantity": "the peak of the total cross section for ionisation by electrons, in Å²", "methods_and_checks": ["The binary-encounter-Bethe (BEB) model, on PySCF's Hartree–Fock orbitals with its threshold moved to DFT's ionisation energy, or on G₀W₀'s levels from ωB97X-D3(BJ). Both have core potentials beyond Ne. On 1 measured peak cross section of a transition metal's compound, BEB on Hartree–Fock's levels is off by 0.30 Å² (2.0%), but that is too few to judge."], "members": [{"member": "W(O)Et4 (X = Et)", "BEB on Hartree–Fock's levels": 28.0, "BEB on G₀W₀'s levels": 32.6}, {"member": "WOF4 (X = F)", "BEB on Hartree–Fock's levels": 8.11, "BEB on G₀W₀'s levels": 9.81}, {"member": "WOCl4 (X = Cl)", "BEB on Hartree–Fock's levels": 16.1, "BEB on G₀W₀'s levels": 19.0}, {"member": "WOBr4 (X = Br)", "BEB on Hartree–Fock's levels": 19.5, "BEB on G₀W₀'s levels": 22.8}], "agreement": {"BEB on G₀W₀'s levels against BEB on Hartree–Fock's levels": {"on_each_member's_sign": {"agree": 4, "disagree": 0}, "on_each_pair's_order": {"agree": 6, "disagree": 0}, "mean_difference": 3.13, "mean_absolute_difference_as_percent_of_the_mean_size": 17.4, "mean_absolute_difference_in_changes_between_members_as_percent_of_their_mean_size": 14.4}}}, {"quantity": "the mean static electronic polarisability, in Å³", "methods_and_checks": ["ωB97M-V without its VV10 term, in PySCF, with all electrons in x2c-TZVPPall and diffuse functions. The polarisability is the electronic part alone, from the dipole in small static fields. The check that follows covers only the members that are marked as within it. On 16 measured polarisabilities (of hydrides, halides, three metallocenes and OsO4), ωB97M-V is off by a mean of 0.31 Å³ (3.6%), which passes the limit of 6% that was set beforehand, as do its trends."], "members": [{"member": "W(O)Et4 (X = Et)", "ωB97M-V": 22.6}, {"member": "WOF4 (X = F)", "ωB97M-V": 6.35}, {"member": "WOCl4 (X = Cl)", "ωB97M-V": 15.6}, {"member": "WOBr4 (X = Br)", "ωB97M-V": 20.6}]}]}